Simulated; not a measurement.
{"formula": "AlSnTaO6", "space_group": "P-31c", "property": "band gap under pressure", "method": {"name": "r²SCAN, from cells of slightly less and more volume with the shape and atoms relaxed, at 0 K", "program": "dft", "known_error": "In our tests of r²SCAN on nine mostly stiff crystals without moments, the gap's dE/d ln V was on average 1.0 eV from the measured one and its dE/dP 7 meV per GPa, though a soft crystal's error per GPa can be many times that."}, "notes": ["The slopes leave out spin–orbit coupling, which can change them.", "The remaining notes are on the crystal's structure and ground state.", "In a wide-gap oxide of Ti, V, Nb, Ta, Mo or W, the gap in r²SCAN is typically 0 to 15% below the measured edge of absorption, by our tests."], "structure": {"cell": {"a": 4.996, "c": 8.906}, "sites": [["Al", "2c", "1/3", "2/3", 0.25], ["Sn", "2b", 0, 0, 0], ["Ta", "2d", "2/3", "1/3", 0.25], ["O", "12i", 0.0108, 0.35, 0.1327]], "relaxed_in": "r²SCAN", "starting_structure": "a calculated one from the Alexandria database"}, "values": {"gap_slope_with_pressure_meV_per_GPa": 24.0, "gap_slope_with_log_volume_eV": -5.25, "least_direct_gap_slope_with_log_volume_eV": -5.98, "hydrostatic_bulk_modulus_GPa": 219}, "ground_state": {"method": "r²SCAN", "program": "dft", "energy_above_hull_meV_per_atom": 72, "band_gap_eV": 3.33, "band_gap_with_spin_orbit_eV": 3.33, "magnetic_order": "none"}, "notes_on_the_results": {"notes": ["With 2% less and more volume (steps of 0.02 in ln V), and the shape and atoms relaxed, the pressure changes by +4.57 and −4.19 GPa, which is a bulk modulus of 219 GPa. Each 1% of volume changes a by 0.27% and c by 0.46%.", "The r²SCAN gap changes by +100 meV when squeezed and by −110 meV when stretched, so dE/d ln V is −5.25 eV and dE/dP is 24.0 meV per GPa.", "The least direct gap changes by +115 meV when squeezed and by −124 meV when stretched, so its dE/d ln V is −5.98 eV and its dE/dP is 27.3 meV per GPa."]}, "run_times": {"this_property": ["r²SCAN relaxation in a fixed cell, 5 runs (18 atoms, 320 k-points): from 5 s (1 step) to 13 s (2 steps) on 16 vCPUs (AMD EPYC), summing to 47 s.", "r²SCAN single point with band energies, 3 runs (18 atoms): from 8 s (75 k-points, bands at 27 k-points) to 9 s (48 k-points, bands at 28 k-points) on 4 vCPUs (AMD EPYC), summing to 25 s.", "Together these used 14 vCPU-minutes."]}}